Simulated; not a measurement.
{"formula": "SrGa2Se4", "space_group": "Cccm", "property": "effective masses", "method": {"name": "r²SCAN+rVV10 without spin–orbit coupling or phonons, as the bare bands' conductivity masses, averaged over each edge's carriers at 300 K", "program": "The DFT code and BoltzTraP2 26.3.1", "known_error": "In our tests against HSE06 with spin–orbit coupling, r²SCAN's mean masses were 8% off for the electrons of 12 semiconductors and 13% off for the holes of nine, which were mostly too light."}, "notes": ["A carrier's mass is the harmonic mean over directions.", "The distance to the next band is the least at one k-point, among the states within 0.1 eV of the edge.", "Spin–orbit coupling splits a degenerate valence top, and can make the holes' density-of-states mass lighter.", "Coordinates of k are in the reciprocal axes of the conventional cell.", "The remaining notes are on the crystal's structure and ground state.", "The gap in r²SCAN+rVV10 is typically 20 to 30% too narrow, by our tests."], "caution": "The crystal's structure or ground state is in some doubt; see the notes after the results.", "structure": {"cell": {"a": 6.261, "b": 10.869, "c": 10.923}, "sites": [["Sr", "4a", 0, 0, 0.25], ["Ga", "8l", 0.0013, 0.2607, 0], ["Se", "8k", 0.25, 0.25, 0.1692], ["Se", "8l", 0.2349, 0.9189, 0]], "relaxed_in": "r²SCAN+rVV10", "starting_structure": "a calculated one from the Materials Project"}, "values": {"electron_mass_mₑ": 0.37, "electron_masses_by_direction_mₑ": {"along a": 0.32, "along c": 0.38, "along b": 0.42}, "electron_density_of_states_mass_mₑ": 0.36, "effective_density_of_conduction_states_at_300_K_per_cm3": 5.5e+18, "conduction_bottom_at": "zone-boundary point k = (0, 1, 0)", "distance_to_the_next_conduction_band_eV": 0.97, "hole_mass_mₑ": 0.79, "hole_masses_by_direction_mₑ": {"along b": 0.51, "along a": 1.1, "along c": 1.1}, "hole_density_of_states_mass_mₑ": 1.9, "effective_density_of_valence_states_at_300_K_per_cm3": 6.5e+19, "valence_top_at": "zone-boundary point k = (0, 0, 0.5)", "distance_to_the_next_valence_band_eV": 0.0}, "ground_state": {"method": "r²SCAN+rVV10", "program": "dft", "energy_above_hull_meV_per_atom": 5, "magnetic_order": "none"}, "notes_on_the_results": {"notes": ["Two bands meet at the valence top.", "The remaining notes are on the crystal's structure and ground state.", "The crystal lies 5 meV per atom above another structure of this formula, one from OQMD in space group Fddd."]}, "run_times": {"this_property": ["r²SCAN+rVV10 single point with band energies, 6 runs (14 atoms, 32 k-points): from 11 s (bands at 40 k-points) to 36 s (bands at 320 k-points) on 16 vCPUs (AMD EPYC), summing to 2.7 min.", "r²SCAN+rVV10 single point with band energies (14 atoms, 32 k-points, bands at 1 k-point): 20 s on 4 vCPUs (AMD EPYC).", "BoltzTraP2, band interpolation and Boltzmann transport (14 atoms, 5 bands, 694 irreducible k-points): 20 s on 4 vCPUs (AMD EPYC).", "Together these used 46 vCPU-minutes."]}}